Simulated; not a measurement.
{"formula": "Al11O15N", "space_group": "P1", "property": "point defect", "of": {"defect": "Al vacancy", "site": ["Al", "1a", 0.2721, 0.7498, 0.7372]}, "method": {"name": "HSE06 supercell at one k-point, with the atoms held where r²SCAN left them after a search in PBEsol, and corrected for its size", "program": "VASP 6.6.1, with our DFT code for the band gap and the permittivities, and pydefect 0.10.1 for the correction"}, "notes": ["At a charge of −1 or above, the vacancy's holes can bond the anions around it in many ways. So further starting structures brought those anions together, or moved one towards the empty site. The most promising new structures, if any, were also relaxed in r²SCAN, and count where it finds them clearly lower. A still lower one isn't ruled out.", "But for a few atoms, the crystal's cell is nearly 2 copies of a smaller one. The smaller cell's bands and phonon branches are folded into this one's zone, so a gap may be direct, or a state or mode lie at Γ, only by that folding.", "Only the nearest neighbours are listed, so longer bonds may be left out.", "The remaining notes are on the crystal's structure and ground state.", "The gap in r²SCAN is typically 20 to 30% too narrow, by our tests."], "caution": "Some of these results are doubtful; see the notes after them.", "values": {"host_band_gap_eV": 5.96, "stable_charges": null, "transition_levels": [{"charges": "+1/0", "above_valence_band_eV": 0.31, "below_conduction_band_eV": 5.65}, {"charges": "0/-2", "above_valence_band_eV": null, "below_conduction_band_eV": null}, {"charges": "-2/-3", "above_valence_band_eV": 4.01, "below_conduction_band_eV": 1.94}]}, "structure": {"cell": {"a": 5.58, "b": 5.642, "c": 7.872, "alpha": 89.85, "beta": 88.84, "gamma": 89.77}, "sites": [["Al", "1a", 0, 0, 0], ["Al", "1a", 0.0009, 0.4875, 0.0002], ["Al", "1a", 0.0145, 0.2455, 0.6168], ["Al", "1a", 0.0311, 0.7396, 0.3555], ["Al", "1a", 0.2668, 0.2421, 0.2382], ["Al", "1a", 0.2721, 0.7498, 0.7372], ["Al", "1a", 0.5007, 0.745, 0.1191], ["Al", "1a", 0.5196, 0.236, 0.8568], ["Al", "1a", 0.5343, 0.002, 0.4844], ["Al", "1a", 0.5328, 0.4884, 0.4743], ["Al", "1a", 0.7596, 0.7499, 0.738], ["O", "1a", 0.0163, 0.9745, 0.7453], ["O", "1a", 0.0171, 0.5157, 0.7461], ["O", "1a", 0.035, 0.4869, 0.2278], ["O", "1a", 0.0365, 0.9951, 0.2283], ["O", "1a", 0.242, 0.7405, 0.978], ["O", "1a", 0.2484, 0.2436, 0.9927], ["O", "1a", 0.2812, 0.2465, 0.4818], ["O", "1a", 0.283, 0.7342, 0.4968], ["O", "1a", 0.497, 0.4889, 0.245], ["O", "1a", 0.4975, 0.9958, 0.2508], ["O", "1a", 0.5161, 0.5079, 0.7297], ["O", "1a", 0.7531, 0.2488, 0.4987], ["O", "1a", 0.7619, 0.7383, 0.4896], ["O", "1a", 0.7754, 0.7425, 0.9853], ["O", "1a", 0.7877, 0.2458, 0.972], ["N", "1a", 0.5149, 0.9737, 0.727]], "relaxed_in": "r²SCAN", "starting_structure": "a calculated one from the Materials Project"}, "ground_state": {"method": "r²SCAN", "program": "our DFT code", "energy_above_hull_meV_per_atom": 53, "magnetic_order": "none"}, "notes_on_the_results": {"notes": ["Charges from +1 to −3 were calculated, in a supercell of 108 atoms whose images lie 11.1 Å apart. There, at one mean-value k-point, away from Γ, VASP relaxed 49 defect structures with PBEsol, and then, with r²SCAN, the best at each charge that the defect held. A relaxation stops, often at its first step in the second functional, once it is predicted to gain under 4 meV more in the first or 8 meV in the second, and that gain is counted. One that runs out of steps may have up to 50 meV left. The size correction (after Kumagai and Oba) uses a static permittivity of 8.5 to 9.1 by axis. Of three sites it is on the one that is lowest at a charge of −3, by 0.19 and 0.21 eV in PBEsol. Its other charges were started only there, and on another site its levels may differ. Of the eleven sites that Al has, only three were calculated.", "VASP then ran HSE06 on five of the defect's structures and on the perfect cell, with the atoms held. Those are the states that were stable in r²SCAN or might become so, and the hybrid hasn't tested any other charge. The valence-band top is the perfect cell's highest level, moved by r²SCAN's step from its k-point to the true top, and the gap of 6.0 eV is HSE06's by our DFT code.", "The study in r²SCAN has these doubts. The closed shell at a charge of −1 came out unstable beside a stable open one, from whose structure it wasn't started. So a lower form or spin of it may have been missed, and its energy and levels aren't settled. With the Fermi level at the valence-band top, N on Al's site and a distant vacancy of N together cost 4.6 eV less, so there this vacancy may turn into such a pair. A separate search, for the crystal's neutral vacancies, which our DFT code relaxed from a learned potential's guesses, found this defect lower, with a formation energy at the valence-band top of 6.82 eV at a charge of 0, though perhaps on another site. So a stable charge or a level may be missing or wrong here. The hybrid ran only on its structures, so a level beside a charge of −1 isn't settled here either.", "As the Fermi level rises through the gap, the defect's charge seems to go from +1 to 0, then −2, then −3. (+1/0) lies 0.31 eV above the valence-band top and 5.65 eV below the conduction-band bottom. (0/−2) isn't settled, and came out 1.71 eV above the valence-band top and 4.24 eV below the conduction-band bottom. It takes more than one electron at once, but there the charge −1 lies 0.04 eV higher, so near that a negative U isn't shown. (−2/−3) lies 4.01 eV above the valence-band top and 1.94 eV below the conduction-band bottom.", "Counting from the valence-band top, the study from r²SCAN's energies, in the same gap, has (+1/0) at 0.22 eV; (0/−2) at 1.67 eV; (−2/−3) at 4.18 eV. Not all of that study's levels are settled.", "At a charge of −3, its nearest N (at first 1.86 Å away) moves about 0.15 Å outwards, and its 5 nearest O (at first 1.89 to 1.95 Å away) move about 0.15 Å outwards. At a charge of −2, with one unpaired electron and 79% of the atoms' spin on one N, its nearest N (at first 1.86 Å away) moves about 0.15 Å outwards, and its 5 nearest O (at first 1.89 to 1.95 Å away) move about 0.15 Å outwards. At a charge of 0, with one unpaired electron and 73% of the atoms' spin on one N, its nearest N (at first 1.86 Å away) moves about 0.15 Å inwards, and its 5 nearest O (at first 1.89 to 1.95 Å away) move by up to 0.2 Å outwards and 0.2 Å inwards, and one N and one O have formed a bond of 1.40 Å. At a charge of +1, one N atom nearby moves 1.1 Å, and then has 2 O at 1.49 to 1.52 Å.", "In the study in r²SCAN, the last hole at a charge of +1 is bound hardly more deeply, if at all, than one that traps itself in the perfect crystal, which gains 1.19 eV with its self-interaction avoided. So it may belong or pass to the host, and that charge may not be stable. HSE06 often makes so wide a gap too narrow, by a few tenths of an eV or, in the widest, by over 2 eV, so levels may lie further from one edge or both than is given, and one just inside the true gap may be missed."], "on_the_method": {"known_error": "This sort of defect wasn't checked systematically, but donors' levels deeper than 0.1 eV were 0.3 eV from measured ones on average, and anion vacancies' 0.5 eV."}}, "run_times": {"this_property": ["Our DFT code, r²SCAN single point (27 atoms, 36 k-points): 31 s on 4 vCPUs (Intel Xeon Platinum 8375C).", "Our DFT code, HSE06 single point with band energies (27 atoms, 24 k-points, bands at 1 k-point): 1.7 min on 16 vCPUs (AMD EPYC).", "Our DFT code, r²SCAN single point with band energies (27 atoms, 72 k-points, bands at 4 k-points): 13 s on 16 vCPUs (AMD EPYC).", "Our DFT code, r²SCAN DFPT Γ-point phonons, permittivity and Born charges with their ground state (27 atoms, 36 k-points, further k-points of its own for the field's response): 62 s on 16 vCPUs (AMD EPYC).", "pydefect, finite-size charge corrections, 55 runs: 1 to 3 s each on 4 vCPUs, summing to 1.9 min.", "Its runs, timed or not, include those on the perfect crystal, and the semilocal search for the defect's structures."]}}